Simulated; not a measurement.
{"formula": "La2SI2", "space_group": "R-3m", "property": "optical response and colour of a metal", "method": {"name": "r²SCAN+rVV10", "program": "dft", "known_error": "In our tests on 21 metals, its reflectance near 633 nm missed the measured one by 4 percentage points in the median, but by 19 to 28 in copper, TiN and AuAl₂, and in an earlier test by 38 in VN."}, "notes": ["The spectrum is that of independent particles, without local fields or spin–orbit coupling. The free electrons' damping isn't calculated, but taken as 0.1 eV. The transitions between bands are smeared by 0.1 eV, and their lifetimes, which would smooth peaks and dips, are left out.", "A reflectance is a flat surface's at normal incidence, and the colour is that of its mirror reflection in daylight. They and ε are means over polarisations. The film is free-standing and has that mean ε, and the sunlight is AM1.5G. The sphere is far smaller than the wavelength, and a value for a range is a mean over photon energy. The dip is the lowest clear local minimum from 390 to 750 nm, and its place is only rough.", "Local fields would change ε most for light polarised perpendicular to its layers. r²SCAN+rVV10 misplaces the f levels of La, so the transitions from or to them are unreliable.", "The lowest plasmon is taken as the first energy at which ε₁ rises through zero with an ε₂ under 2, or under 5 if that zero is sharp. The strongest peak of energy loss can lie far higher."], "structure": {"cell": {"a": 4.282, "c": 32.167}, "sites": [["La", "6c", 0, 0, 0.3807], ["S", "3a", 0, 0, 0], ["I", "6c", 0, 0, 0.2194]], "relaxed_in": "r²SCAN+rVV10", "starting_structure": "a calculated one, made by putting other elements into a structure from the Materials Project or the Crystallography Open Database and relaxing it with the learned potential PET-OMat"}, "values": {"unscreened_plasma_energy_of_free_electrons_eV": 1.55, "least_unscreened_plasma_energy_over_polarisations_eV": 0.13, "polarisation_of_plasmon_and_onset": "across c", "lowest_plasmon_eV": 1.8, "interband_onset_eV": null, "width_of_clear_window_above_plasmon_eV": 0.0, "reflectance_percent": {"450 nm": 14, "550 nm": 24, "633 nm": 23, "650 nm": 23}, "permittivity_at_633_nm": {"ε1": 4.1, "ε2": 6.0}, "dip_in_reflectance": {"wavelength_nm": 510, "reflectance_percent": 10}, "interband_ε2": {"0.5 eV": 54, "0.75 eV": 23, "1 eV": 6.1, "1.25 eV": 3.1, "1.5 eV": 2.4, "2 eV": 6.2, "3 eV": 2.5, "5 eV": 5.5}, "colour_CIELAB": {"L*": 53, "a*": 4, "b*": 17, "C*": 17}, "sunlight_absorbed_by_an_opaque_piece_percent": 61, "daylight_through_a_10_nm_film_percent": 65, "width_of_hyperbolic_range_eV": 0.87, "absorption_of_a_small_sphere_in_water_um2_per_um3": {"400 to 700 nm": 16, "700 to 1350 nm": 20}, "mean_interband_ε2_from_800_to_2500_nm": 15}, "ground_state": {"method": "r²SCAN+rVV10", "program": "dft", "energy_above_hull_meV_per_atom": 0, "magnetic_order": "none"}, "notes_on_the_results": {"notes": ["The free electrons' plasma energy is 1.55 eV (1.9 across c and 0.1 along c). The plasmon is given for light polarised across c, where the crystal conducts best. That polarisation's ε₁ first rises through zero at 0.19 eV, but with an ε₂ of 59 that is too damped to count as a plasmon. The lowest zero that is sharp, or has little loss, is the plasmon at 1.80 eV. By axis, the lowest plasmons are: 1.80 eV (a zero at 0.19 eV is too damped) across c and 2.39 eV along c.", "Up to 8 eV, the mean ε₂ of the transitions between bands has local peaks of 55 at 0.5 eV, 6.6 at 2.1 eV, 2.9 at 3.2 eV and 7.0 at 6.2 eV. For light polarised across c, the ε₂ of the transitions between bands is already over 1 at 0.3 eV, the lowest energy that is looked at, so no onset is given. It is over 1 at the plasmon, so no clear window, in which it would stay under 1, opens there.", "At 633 nm, by axis, ε is 1.0 + 2.4i across c and 10 + 13i along c. Depending on the polarisation, it reflects 14% across c and 41% along c, a contrast of 27 points.", "Between 0.5 and 5 eV, a small sphere of it in water absorbs with its most prominent peak at 1.52 eV, where its cross-section for each volume is 54 μm² per μm³ and ε is −3.4 + 2.0i for the polarisation that absorbs most. The sphere's plasmon needs ε₁ near −3.5 and a small ε₂.", "From 0.75 eV to 1.62 eV the crystal is hyperbolic: ε₁ is negative for one polarisation and positive for another, and in both larger in size than ε₂. The loss matters least at 1.16 eV, where ε is −11 + 5.0i across c and 12 + 1.1i along c. Its lower end is set by the negative ε₁, and just beyond it ε is −37 + 38i across c. Its upper end is set by the negative ε₁, and just beyond it ε is −1.8 + 1.8i across c."]}, "run_times": {"this_property": ["r²SCAN+rVV10 single point with independent-particle optics (5 atoms, 432 k-points, 101 bands, k·p interpolation between the k-points): 29 s on 4 vCPUs (AMD EPYC)."]}}